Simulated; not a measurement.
{"material": "amorphous Hf₅₇Ta₄₃ oxide", "nominal_atomic_percent": {"Hf": 17.73, "O": 68.9, "Ta": 13.37}, "how_its_cells_were_made": "The learned potential PET-MAD-S 1.6 cooled 6 melts of about 102 atoms (starting temperature 4300 to 4500 K) at 94 to 99 K/ps, with its pressure corrected to DFT's, to 45% of their starting temperature, and then to 300 K in a few ps. VASP, in r²SCAN+rVV10 without spin, then relaxed each glass's atoms and volume at 0 K. Springs kept the hot anions from pairing. So fast a quench leaves more disorder than a real glass has, and the composition may really crystallise or unmix.", "cell": "Number 2 of 6. One cell's values scatter about the glass's.", "atoms_in_the_cell": {"Hf": 18, "O": 71, "Ta": 14}, "structure": {"method": "A learned potential's quench, last relaxed in r²SCAN+rVV10 by our DFT code.", "cubic_cell_side_angstrom": 11.233, "positions_angstrom": {"Hf": [[10.07, 1.92, 2.47], [6.49, 0.35, 3.15], [5.7, 6.79, 9.85], [3.9, 9.25, 3.24], [3.05, 5.33, 4.66], [2.11, 10.38, 7.97], [1.06, 10.89, 1.18], [6.9, 8.21, 2.14], [3.25, 6.82, 7.65], [4.17, 9.52, 11.1], [4.96, 3.29, 2.02], [2.94, 2.08, 6.76], [5.89, 7.2, 5.68], [1.45, 2.48, 9.68], [10.08, 10.79, 7.83], [5.54, 11.16, 6.34], [7.03, 9.23, 8.25], [5.02, 3.72, 9.39]], "O": [[10.14, 5.45, 6.0], [6.44, 4.99, 9.78], [4.9, 2.93, 11.16], [3.64, 0.07, 7.06], [5.5, 7.87, 3.65], [7.63, 0.29, 11.05], [6.48, 11.07, 8.06], [0.46, 9.08, 2.35], [10.17, 0.56, 9.59], [8.82, 9.67, 9.28], [3.73, 3.94, 6.0], [2.18, 1.19, 5.09], [9.97, 10.96, 4.67], [5.7, 2.28, 3.74], [7.91, 7.46, 5.25], [1.82, 6.83, 9.32], [7.29, 0.21, 5.22], [8.27, 1.29, 3.24], [2.94, 10.05, 1.55], [3.92, 5.58, 9.42], [5.66, 8.98, 9.75], [2.06, 4.05, 10.85], [1.54, 1.16, 8.14], [10.92, 6.4, 3.3], [7.68, 9.75, 3.26], [2.28, 9.81, 4.34], [1.78, 5.75, 6.62], [1.15, 3.19, 6.21], [3.1, 2.55, 2.09], [7.66, 7.32, 9.12], [8.28, 6.88, 2.72], [6.48, 4.63, 1.71], [8.72, 9.62, 6.82], [6.08, 9.13, 6.38], [7.49, 2.96, 5.61], [8.65, 8.97, 0.61], [5.09, 1.99, 6.39], [11.18, 9.75, 11.1], [4.13, 7.42, 11.14], [0.65, 0.63, 2.91], [4.6, 0.13, 10.44], [3.67, 5.06, 1.21], [4.94, 10.7, 4.21], [0.23, 2.99, 1.5], [10.11, 0.34, 1.19], [9.05, 5.8, 0.35], [1.14, 5.72, 1.11], [6.29, 2.21, 9.18], [9.44, 1.21, 6.93], [3.22, 2.93, 8.65], [1.7, 4.61, 3.44], [10.13, 8.31, 4.64], [2.83, 8.64, 7.39], [10.45, 7.37, 10.03], [6.8, 7.21, 0.38], [8.89, 3.22, 1.47], [4.64, 4.54, 3.76], [5.42, 9.62, 1.64], [6.2, 5.23, 5.82], [2.48, 9.67, 9.9], [1.74, 7.81, 0.46], [0.22, 3.89, 8.69], [1.49, 1.08, 11.09], [5.31, 7.08, 7.79], [10.25, 2.42, 4.42], [2.67, 7.35, 3.25], [0.3, 9.4, 8.5], [3.88, 6.87, 5.63], [8.73, 4.73, 3.74], [0.54, 10.67, 6.49], [5.92, 1.4, 1.49]], "Ta": [[9.38, 6.37, 4.47], [9.35, 10.73, 10.91], [2.71, 6.02, 11.1], [1.01, 11.1, 4.66], [0.81, 8.36, 10.01], [1.81, 3.85, 1.7], [8.78, 9.51, 4.9], [8.26, 4.9, 1.87], [8.75, 1.64, 5.25], [5.63, 3.51, 5.27], [8.67, 7.42, 10.72], [6.0, 1.24, 10.74], [0.34, 4.57, 6.97], [1.02, 7.35, 2.35]]}}, "density": {"method": "The volume that VASP's r²SCAN+rVV10 gave after the learned potential's quench.", "known_error": "It was 4% from the measured density (root mean square) in 45 oxide glasses and dense films.", "g_per_cm3": 8.06}, "thermal_conductivity": {"method": "Calculated by the harmonic theory of Allen and Feldman, in r²SCAN+rVV10 without spin, by our plane-wave PAW DFT code. That relaxed the cell's atoms again at its volume, to 0.003 eV/Å, and found its force constants by perturbation theory, at 500 eV and Γ. They were interpolated to 4×4×4 wavevectors, with the long-ranged forces of the Born charges. A mode's diffusivity sums its couplings to the others by the heat flux, and we gave that sum's delta function a Gaussian's standard deviation of 1.1 meV, which is four spacings of the lower half of the modes. The modes have Bose–Einstein statistics, and the structure is frozen at every temperature. Anharmonicity, the long free paths of sound waves, any electrons' heat and a film's interfaces are left out.", "known_error": "It usually reads low, and it failed its check on films. For about 55 bulk oxide glasses at room temperature, it gave a median 0.8 of the measured value, and 0.65 to 1.1 for eight in ten. About a quarter of those were measured as diffusivities, which we multiplied by our own heat capacities. For 19 oxide and nitride films the median was 0.8 too, but that range was 0.5 to 1.6, and it predicted the changes between one laboratory's films no better than assuming none. In–Zn and In–Ga–Zn oxides read 0.45 to 0.75, and no oxide of Hf or Zr could be checked. Other temperatures are nearly unchecked, and the cold values can be much lower still, as Si₃N₄'s was at 100 K.", "at_300_k_w_per_m_k": 0.68, "along_x_y_and_z_at_300_k_w_per_m_k": [0.647, 0.702, 0.691], "by_temperature_w_per_m_k": {"100 K": 0.347, "150 K": 0.465, "200 K": 0.557, "250 K": 0.627, "300 K": 0.68, "400 K": 0.75, "500 K": 0.791, "600 K": 0.817}}, "dielectric_response": {"method": "Perturbation theory in r²SCAN+rVV10 by our DFT code, on a shifted 2×2×2 mesh, with the ions' part from the harmonic modes at Γ. One soft mode can dominate that part in a cell.", "known_error": "These weren't themselves checked against measurements. In 356 oxide cells both constants were a median 2% above those of a method in VASP, whose static constant erred by about 25% against measured oxides. That one was 1.6 to 1.8 times too high for five of nine films with much La or Zr, and only 0.4 to 0.6 of the four highest measured constants, those of Nb₂O₅, SrTa₂O₆, LaLuO₃ and a bismuth borate.", "electronic_dielectric_constant": 4.07, "static_dielectric_constant": 16.7, "mean_born_charges_e": {"Hf": 5.18, "O": -2.42, "Ta": 5.63}}, "run_times": ["r²SCAN+rVV10 relaxation, perturbation theory with a field and Allen–Feldman sums in our DFT code (103 atoms): 981 s on 16 vCPUs (AMD EPYC)."]}